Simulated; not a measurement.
{"formula": "Ti4Co8Ga3Ge", "space_group": "R-3m", "property": "relaxed structure and formation energy", "method": {"name": "r²SCAN", "program": "dft", "known_error": "On magnetic metals in our tests, it missed measured formation enthalpies by 0.08 eV per atom and volumes by 2% on average. Its competing phases and elements may have used any of our builds. Put on one zero, their energies agreed within 0.13 meV per atom in nine of ten, but about one magnetic run in fifty ended in another state."}, "notes": ["A learned potential took the relaxation's first steps, and DFT finished it. No distortion of lower symmetry was looked for, except any that an order of spins or orbitals brings, so the crystal may be unstable against one.", "The hull is built from a list of measured and predicted phases of these elements, in the same method. Most of those were relaxed by a learned potential and then loosely by DFT, which in a few left the potential's cell as it was.", "In our tests the cohesive energies of 22 transition metals missed by 0.4 eV per atom on average, and a compound carries its elements' errors in proportion.", "The states at the Fermi level are averaged over about 0.1 eV.", "A label such as Ti1 counts that element's sites, in the structure's order.", "Our list of phases has no other structure of this formula, so none was compared.", "r²SCAN puts the magnetic metals Cr, Fe and Co too low in energy beside many of their compounds, so one that has been made can seem unstable, most of all where that element is among its competing phases. In our tests, the formation energies of CoSb, Co₂P, Zr₂Co, HfCo₂, FeGe, FeSi and Cr₃Si lay about 0.1 to 0.2 eV per atom above measured ones, but those of Pt's alloys with Cr or Fe (CrPt₃, FePt, FePt₃ and Fe₃Pt) lay about as far below.", "r²SCAN can give a metal moments that are too large, or that the real one lacks, and can choose the wrong order."], "caution": "Some of these results are doubtful; see the notes after them.", "structure": {"cell": {"a": 4.109, "c": 40.256}, "sites": [["Ti", "6c", 0, 0, 0.1245], ["Ti", "6c", 0, 0, 0.3749], ["Co", "6c", 0, 0, 0.0625], ["Co", "6c", 0, 0, 0.1871], ["Co", "6c", 0, 0, 0.3126], ["Co", "6c", 0, 0, 0.438], ["Ga", "3a", 0, 0, 0], ["Ga", "6c", 0, 0, 0.2501], ["Ge", "3b", 0, 0, 0.5]], "relaxed_in": "r²SCAN", "before_relaxation": {"source": "a guess, made by putting other elements into another crystal's structure, and relaxing or resizing it with learned potentials", "space_group": "R-3m", "cell": {"a": 4.1, "c": 40.165}, "sites": [["Ti", "6c", 0, 0, 0.1247], ["Ti", "6c", 0, 0, 0.375], ["Co", "6c", 0, 0, 0.0627], ["Co", "6c", 0, 0, 0.1872], ["Co", "6c", 0, 0, 0.3125], ["Co", "6c", 0, 0, 0.438], ["Ga", "3a", 0, 0, 0], ["Ga", "6c", 0, 0, 0.2501], ["Ge", "3b", 0, 0, 0.5]]}}, "values": {"formation_energy_eV_per_atom": -0.497, "energy_above_hull_meV_per_atom": 10, "cohesive_energy_eV_per_atom": 4.81, "band_gap_eV": 0.0, "states_at_fermi_level_per_eV_per_atom": 0.32, "unenhanced_sommerfeld_coefficient_mJ_per_K2_per_mol_of_atoms": 0.76, "density_g_per_cm3": 8.0, "volume_Å3_per_atom": 12.26, "magnetic_order": "antiferromagnetic", "kind_of_order_is_decided_in_this_method": false, "net_moment_μB_per_formula_unit": 0.0, "dimensions_of_bonding": 3, "is_polar": false, "nearest_neighbours_Å": {"Co–Ge": 2.5, "Ti–Co": 2.5, "Co–Ga": 2.51}, "neighbours": {"Ti1": "8 Co (4 at 2.50, 1 at 2.52 and 3 at 2.53 Å), 3 Ga at 2.90 Å and 3 Ge at 2.92 Å", "Ti2": "8 Co (1 at 2.51, 6 at 2.52 and 1 at 2.54 Å) and 6 Ga (3 at 2.90 and 3 at 2.91 Å)", "Co1 and Co3": "4 Ti at 2.50 to 2.52 Å, 4 Ga at 2.51 to 2.52 Å and 6 Co at 2.90 to 2.91 Å", "Co2": "3 Ge at 2.51 Å, 4 Ti (1 at 2.52 and 3 at 2.53 Å), 1 Ga at 2.53 Å and 6 Co (3 at 2.89 and 3 at 2.90 Å)", "Co4": "1 Ge at 2.50 Å, 4 Ti (3 at 2.50 and 1 at 2.54 Å), 3 Ga at 2.52 Å and 6 Co (3 at 2.90 and 3 at 2.91 Å)", "Ga1 and Ga2": "8 Co at 2.51 to 2.53 Å and 6 Ti at 2.90 to 2.91 Å", "Ge": "8 Co (2 at 2.50 and 6 at 2.51 Å) and 6 Ti at 2.92 Å"}, "lowest_mixture_of_other_formulas": [{"formula": "Co2TiGa", "space_group": "Fm-3m", "share_of_atoms": 0.75, "formation_energy_eV_per_atom": -0.509, "structure_is_from": "the Materials Project"}, {"formula": "Co2TiGe", "space_group": "Fm-3m", "share_of_atoms": 0.25, "formation_energy_eV_per_atom": -0.504, "structure_is_from": "the Materials Project"}], "energy_above_that_mixture_meV_per_atom": 10}, "notes_on_the_results": {"notes": ["The formation energy is relative to ω-Ti (lower in r²SCAN than its usual form), ferromagnetic fcc Co (lower in r²SCAN than its usual form), α-Ga and diamond Ge.", "The relaxed crystal is itself among the listed phases, one built by analogy with a form of Mn₄Co₈Ga₃Ge.", "The magnetic order is undecided, since the lowest states are too close to rank with confidence.", "In its magnetic order, a distortion strains the crystal by up to 1.2% and shifts atoms by up to 0.02 Å, which is averaged out in the structure that is given."]}, "run_times": {"relaxation_and_ground_state": ["The learned potential PET-OMat, first guess at the structure, which DFT may not use (16 atoms): 8 s on 4 vCPUs (Intel Xeon).", "r²SCAN single point, 2 runs (16 atoms, spin-polarised): 34 s (64 k-points) and 49 s (196 k-points, light settings) on 4 vCPUs (AMD EPYC).", "r²SCAN single point (16 atoms, 196 k-points, spin-polarised, light settings): 1.9 min on 16 vCPUs (AMD EPYC).", "r²SCAN relaxation, 7 runs (spin-polarised): from 21 s (16 atoms, 256 k-points, 4 steps) to 2.0 min (64 atoms, 56 k-points, 6 steps) on 16 vCPUs, summing to 5.7 min.", "r²SCAN single point, 17 runs (16 atoms, light settings): from 13 s (196 k-points) to 51 s (196 k-points, spin-polarised) on 4 vCPUs (AMD EPYC), summing to 8.8 min.", "r²SCAN single point, 33 runs (spin-polarised): from 9 s (32 atoms, 100 k-points, light settings) to 4.0 min (64 atoms, 256 k-points) on 16 vCPUs (AMD EPYC), summing to 26 min.", "r²SCAN single point, with its SCF unconverged (16 atoms, 196 k-points, spin-polarised, light settings): 4.7 min on 4 vCPUs (AMD EPYC).", "r²SCAN single point with band energies (64 atoms, 256 k-points, bands at 111 k-points, spin-polarised): 7.3 min on 16 vCPUs (Intel Xeon).", "Together these used 12 vCPU-hours."]}}